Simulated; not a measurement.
{"formula": "FeC4O4·2H2O", "space_group": "R-3", "property": "band gap", "method": {"name": "HSE06, without phonons or spin–orbit coupling", "program": "dft", "known_error": "In our tests on 44 magnetic insulators of 3d metals, HSE06 missed the measured gap, mostly an edge of absorption, by 0.7 eV on average, and was usually too wide."}, "notes": ["The least direct gap is taken within one spin.", "Excitations within a partly filled d shell can absorb light far below this gap.", "Coordinates of k are in the reciprocal axes of the conventional cell.", "The remaining notes are on the crystal's structure and ground state.", "r²SCAN+U+rVV10 can choose the wrong magnetic order, or give one to a crystal that really has none."], "caution": "The crystal's structure or ground state is in some doubt; see the notes after the results.", "values": {"band_gap_eV": 2.95, "gap_type": "indirect, but nearly direct", "valence_top_at": "zone-boundary point k = (0, 0, 1.5)", "conduction_bottom_at": "Γ", "least_direct_gap_eV": 2.97, "least_direct_gap_at": "zone-boundary point k = (0, 0, 1.5)", "sizes_of_the_largest_moments_within_atomic_spheres_μB": {"Fe": 3.5}}, "structure": {"cell": {"a": 11.507, "c": 14.278}, "sites": [["Fe", "9d", 0.5, 0, 0.5], ["H", "18f", 0.0239, 0.2267, 0.039], ["H", "18f", 0.0626, 0.1718, 0.1297], ["C", "18f", 0.0296, 0.4324, 0.9791], ["C", "18f", 0.0571, 0.5647, 0.9468], ["O", "18f", 0.0125, 0.8336, 0.9067], ["O", "18f", 0.0168, 0.6184, 0.3785], ["O", "18f", 0.0251, 0.8187, 0.2156]], "relaxed_in": "r²SCAN+U+rVV10 (U = 2.5 eV on Fe)", "starting_structure": "a measured one from the Crystallography Open Database"}, "ground_state": {"method": "r²SCAN+U+rVV10", "program": "dft", "energy_above_hull_meV_per_atom": 213, "band_gap_eV": 2.37, "magnetic_order": "ferrimagnetic", "kind_of_order_is_decided_in_this_method": false}, "notes_on_the_results": {"notes": ["Both edges belong to the minority spin.", "The remaining notes are on the crystal's structure and ground state.", "The magnetic order is undecided, since the lowest states are too close to rank with confidence.", "The gap depends on the order: in r²SCAN+U+rVV10 and on the same k-points, another state, with opposed spins and no net moment, has a gap that is 0.18 eV wider."]}, "run_times": {"this_property": ["HSE06 single point with band energies (45 atoms, 3×3×3 k-mesh, bands at 7 k-points, spin-polarised): 3.0 min on 32 vCPUs (AMD EPYC)."]}}